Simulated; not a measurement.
{"formula": "HgMoO4", "space_group": "C2/c", "property": "lattice thermal conductivity", "of": {"temperature_K": 600}, "method": {"name": "the phonons' Boltzmann equation with three-phonon, four-phonon and isotope scattering, and wave-like tunnelling between branches, on forces from r²SCAN", "program": "The DFT code, phono3py 4.13 and FourPhonon 1.3, with our own scripts for the force constants", "known_error": "In our test of r²SCAN near 300 K on 7 crystals with such strongly damped phonons, it was typically a factor of 1.4 from the measured value, and mostly too low."}, "notes": ["The conductivity is a mean over directions, for the perfect lattice as it is at 0 K, whether or not that survives to this temperature.", "The force constants were fitted to the forces in 118 randomly displaced supercells, with Born charges found by perturbation theory with r²SCAN.", "The strongest bonds set the cubic forces' share, which says little of a loosely held atom.", "The carriers' medians are weighted by the heat that each mode carries, and that of the free path needn't be the product of the other two. These medians follow whichever modes still carry the heat, so more scattering can raise them.", "The carriers' speed along a direction is only its part that way, and the figures that name no direction are of the mean.", "Branches are counted from the lowest at each wavevector.", "The phonons' mesh has 810 wavevectors, and a listed mode's share of the heat is that of all its equivalent wavevectors together. The modes nearest Γ also stand for the longer waves that the mesh misses, so their shares, and those of the lowest frequencies, depend on the mesh. The four-phonon rates are sampled at random, so the lifetime and share of a mode that is scattered mostly that way can be far off.", "Tunnelling between branches is in the conductivity, and is left out of the shares of the heat and of the medians.", "Wavevectors q are in the reciprocal axes of the conventional cell.", "The values leave out spin–orbit coupling.", "The remaining notes are on the crystal's structure and ground state.", "The gap in r²SCAN is typically 20 to 30% too narrow, by our tests."], "caution": "Some of these results are doubtful; see the notes after them.", "structure": {"cell": {"a": 11.279, "b": 6.135, "c": 5.139, "beta": 111.58}, "sites": [["Hg", "4c", 0.25, 0.25, 0], ["Mo", "4e", 0, 0.1911, 0.25], ["O", "8f", 0.0984, 0.0898, 0.0345], ["O", "8f", 0.113, 0.3633, 0.4706]], "relaxed_in": "r²SCAN", "starting_structure": "a measured one from the Crystallography Open Database"}, "values": {"conductivity_W_per_m_K": 1.6, "conductivity_by_axis_W_per_m_K": {"a": 2.3, "b": 0.93, "c": 1.9}, "principal_conductivities_W_per_m_K": [0.93, 1.3, 2.5], "isotopically_pure_conductivity_W_per_m_K": 1.6, "conductivity_in_100_nm_grains_W_per_m_K": 1.4, "conductivity_by_axis_within_one_100_nm_grain_W_per_m_K": {"a": 2.0, "b": 0.82, "c": 1.6}, "frequency_below_which_heat_is_carried_in_100_nm_grains_cm-1": {"50%": 52, "90%": 498}, "percent_of_heat_by_the_lowest_three_branches_in_100_nm_grains": 55, "lattice_thermal_diffusivity_mm2_per_s": 0.57, "isochoric_heat_capacity_MJ_per_m3_K": 2.76, "heat_carriers": {"median_free_path_nm": 7.9, "median_speed_km_per_s": 2.0, "median_lifetime_ps": 4.2, "percent_of_heat_capacity_that_carries_half_the_heat": 1.1}, "heat_carriers_along_the_best_direction": {"median_speed_km_per_s": 1.7, "median_lifetime_ps": 4.3, "percent_of_heat_capacity_that_carries_half_the_heat": 0.72}, "heat_carriers_along_the_worst_direction": {"median_speed_km_per_s": 1.2, "median_lifetime_ps": 5.0, "percent_of_heat_capacity_that_carries_half_the_heat": 0.42}, "frequency_below_which_heat_is_carried_cm-1": {"50%": 45, "90%": 463}, "percent_of_heat_by_frequency_cm-1": {"0 to 100": 75, "100 to 200": 9, "200 to 300": 3, "300 to 400": 2, "400 to 500": 2, "500 to 600": 1, "600 to 700": 3, "over 700": 4}, "percent_of_heat_by_branch": {"1": 18, "2": 24, "3": 19, "4": 2, "5": 4, "6": 5, "7 to 36": 27}, "modes_that_carry_the_most_heat": [{"branch": 3, "at": "q = (1/5, 0, 0)", "equivalent_wavevectors": 2, "frequency_cm-1": 34, "speed_km_per_s": 5.4, "lifetime_ps": 16, "percent_of_heat": 3.8}, {"branch": 3, "at": "q = (1/5, 0, −1/9)", "equivalent_wavevectors": 2, "frequency_cm-1": 41, "speed_km_per_s": 4.8, "lifetime_ps": 12, "percent_of_heat": 2.7}, {"branch": 3, "at": "q = (1/5, 1/9, 0)", "equivalent_wavevectors": 4, "frequency_cm-1": 39, "speed_km_per_s": 4.5, "lifetime_ps": 7.6, "percent_of_heat": 2.2}, {"branch": 3, "at": "q = (1/5, 1/9, −1/9)", "equivalent_wavevectors": 4, "frequency_cm-1": 45, "speed_km_per_s": 3.9, "lifetime_ps": 7.0, "percent_of_heat": 1.7}, {"branch": 2, "at": "q = (1/5, 1/9, 0)", "equivalent_wavevectors": 4, "frequency_cm-1": 19, "speed_km_per_s": 2.4, "lifetime_ps": 18, "percent_of_heat": 1.6}, {"branch": 2, "at": "q = (0, 1/9, 0)", "equivalent_wavevectors": 2, "frequency_cm-1": 15, "speed_km_per_s": 2.4, "lifetime_ps": 32, "percent_of_heat": 1.6}, {"branch": 3, "at": "q = (0, 1/9, 1/9)", "equivalent_wavevectors": 4, "frequency_cm-1": 34, "speed_km_per_s": 3.3, "lifetime_ps": 8.7, "percent_of_heat": 1.5}, {"branch": 2, "at": "q = (0, 0, 1/9)", "equivalent_wavevectors": 2, "frequency_cm-1": 15, "speed_km_per_s": 2.1, "lifetime_ps": 32, "percent_of_heat": 1.4}], "heat_capacity_weighted_anharmonic_linewidth_percent_of_frequency": 5.6, "that_linewidth_without_four_phonon_scattering_percent": 3.6, "cubic_forces_at_classical_thermal_displacements_percent_of_harmonic": 21, "four_phonon_percent_of_heat_carrying_phonons_scattering": 23, "tunnelling_percent_of_conductivity": 21}, "ground_state": {"method": "r²SCAN", "program": "dft", "energy_above_hull_meV_per_atom": 0, "magnetic_order": "none"}, "notes_on_the_results": {"notes": ["The direction of the lowest principal value lies along b.", "The conductivity would be 29% higher without four-phonon scattering, and unchanged in the relaxation-time approximation.", "Our own correction for the longest sound waves, which phono3py's mesh samples poorly, gives 10% of the conductivity.", "The grains' walls are taken to scatter every phonon. The conductivity in grains includes 0.33 W/(m K) of tunnelling, which was calculated again with the walls' scattering added to the modes' widths. The values by axis within one grain include tunnelling.", "Tunnelling isn't calculated again for the mean values without four-phonon scattering and with one isotope of each element, but is held at 0.33 W/(m K).", "By the fitted force constants, the lowest optical mode at Γ is 63 cm⁻¹, with 92% of its kinetic energy on Hg; and the lowest mode of the waves that double the cell, at the zone-boundary point q = (1, 0, 0), is 38 cm⁻¹, with 85% of its kinetic energy on Hg and 11% on O. Under 40 cm⁻¹ the fit can be off by tens of cm⁻¹, and can hide a weak instability. A mode can be low because its atoms are heavy, so these shares needn't show which atom is held most loosely.", "At 600 K its phonons are strongly damped. Heat then also shifts their frequencies, which is left out, and can change the value by a third or more.", "A separate calculation of its harmonic spectrum, by frozen waves, found no imaginary mode at its own wavevectors."]}, "run_times": {"this_property": ["Drawing of randomly displaced supercells: 2 s on 4 vCPUs (Intel Xeon).", "r²SCAN single point, 98 runs: from 9 s (36 atoms, 4 k-points) to 26 s (48 atoms, 2×2×2 k-mesh) on 4 vCPUs (AMD EPYC), summing to 30 min.", "r²SCAN single point, 24 runs: from 5 s (60 atoms, 6 k-points) to 19 s (60 atoms, 12 k-points) on 16 vCPUs (AMD EPYC), summing to 4.4 min.", "r²SCAN DFPT permittivity and Born charges with their ground state (12 atoms, 100 k-points, further k-points of its own for the field's response): 16 s on 16 vCPUs (AMD EPYC).", "phono3py and FourPhonon, phonon Boltzmann transport with three-phonon scattering and randomly sampled four-phonon processes, after a fit of force constants to given forces (12 atoms, 810 three-phonon q-points): 6.2 min on 16 vCPUs (AMD EPYC).", "Together these used 4.9 vCPU-hours."]}}